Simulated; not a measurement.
{"formula": "La2Zr2O7", "space_group": "C2/m", "property": "point defect", "of": {"defect": "N on O's site", "site": ["O", "4i", 0.4412, 0, 0.7195]}, "method": {"name": "HSE06 supercell at one k-point, with the atoms held where r²SCAN left them after a search in PBEsol, and corrected for its size", "program": "VASP 6.6.1, with our DFT code for the band gap and the permittivities, and pydefect 0.10.1 for the correction"}, "notes": ["Only the nearest neighbours are listed, so longer bonds may be left out.", "The remaining notes are on the crystal's structure and ground state.", "The gap in r²SCAN is typically 20 to 30% too narrow, by our tests."], "caution": "Some of these results are doubtful; see the notes after them.", "structure": {"cell": {"a": 7.189, "b": 10.04, "c": 5.651, "beta": 100.51}, "sites": [["La", "4g", 0, 0.3072, 0], ["Zr", "4i", 0.2531, 0, 0.4023], ["O", "2c", 0, 0, 0.5], ["O", "4i", 0.4412, 0, 0.7195], ["O", "8j", 0.2327, 0.1642, 0.2057]], "relaxed_in": "r²SCAN", "starting_structure": "a calculated one from the Alexandria database"}, "values": {"host_band_gap_eV": 5.64, "stable_charges": [2, 1, 0, -1], "transition_levels": [{"charges": "+2/+1", "above_valence_band_eV": 1.6, "below_conduction_band_eV": 4.03}, {"charges": "+1/0", "above_valence_band_eV": 1.85, "below_conduction_band_eV": 3.79}, {"charges": "0/-1", "above_valence_band_eV": 2.11, "below_conduction_band_eV": 3.53}]}, "ground_state": {"method": "r²SCAN", "program": "our DFT code", "energy_above_hull_meV_per_atom": 156, "magnetic_order": "none"}, "notes_on_the_results": {"notes": ["Charges from +3 to −1 were calculated, in a supercell of 55 atoms whose images lie 9.9 Å apart. There, at one mean-value k-point, away from Γ, VASP relaxed 17 defect structures with PBEsol, and then, with r²SCAN, the best at each charge that the defect held. A relaxation stops, often at its first step in the second functional, once it is predicted to gain under 4 meV more in the first or 8 meV in the second, and that gain is counted. One that runs out of steps may have up to 50 meV left. The size correction (after Kumagai and Oba) uses a static permittivity of 10.1 to 15.3 by axis. Of three sites it is on the one that is lowest at a charge of −1, by 0.42 and 0.44 eV in PBEsol. Its other charges were started only there, and on another site its levels may differ.", "VASP then ran HSE06 on five of the defect's structures and on the perfect cell, with the atoms held. Those are the states that were stable in r²SCAN or might become so, and the hybrid hasn't tested any other charge. The valence-band top is the perfect cell's highest level, moved by r²SCAN's step from its k-point to the true top, and the gap of 5.6 eV is HSE06's by our DFT code.", "As the Fermi level rises through the gap, the defect's charge goes from +2 to +1, then 0, then −1. (+2/+1) lies 1.60 eV above the valence-band top and 4.03 eV below the conduction-band bottom. (+1/0) lies 1.85 eV above the valence-band top and 3.79 eV below the conduction-band bottom. (0/−1) lies 2.11 eV above the valence-band top and 3.53 eV below the conduction-band bottom.", "Counting from the valence-band top, the study from r²SCAN's energies, in the same gap, has (+2/+1) at 1.50 eV; (+1/0) at 1.61 eV; (0/−1) at 2.06 eV.", "At a charge of −1, it has 2 Zr at 2.04 to 2.25 Å and 2 La at 2.44 Å, where O had 2 Zr at 2.04 to 2.42 Å and 2 La at 2.49 Å. At a charge of 0, with one unpaired electron and 76% of the atoms' spin on one N, it has 2 Zr at 2.11 to 2.46 Å and 2 La at 2.55 Å, where O had 2 Zr at 2.04 to 2.42 Å and 2 La at 2.49 Å. At a charge of +1, it has 1 O at 1.60 Å and 2 Zr at 2.09 to 2.28 Å, where O had 2 Zr at 2.04 to 2.42 Å and 2 La at 2.49 Å (of which 2 La are now 2.84 Å away), and lies 0.6 Å off the site. At a charge of +2, with one unpaired electron and 66% of the atoms' spin on one N, it has 1 O at 1.41 Å and 2 Zr at 2.18 to 2.32 Å, where O had 2 Zr at 2.04 to 2.42 Å and 2 La at 2.49 Å (of which 2 La are now 3.06 Å away), and lies 0.8 Å off the site.", "Much of the conduction-band bottom lies on La, whose 4f levels r²SCAN misplaces, so the defect's levels are less sure than usual.", "HSE06 often makes so wide a gap too narrow, by a few tenths of an eV or, in the widest, by over 2 eV, so levels may lie further from one edge or both than is given, and one just inside the true gap may be missed.", "The remaining notes are on the crystal's structure and ground state.", "The crystal lies 156 meV per atom above another structure of this formula, a measured one (COD 2002248) in space group Fd-3m."], "on_the_method": {"known_error": "Only two deep acceptors' levels were checked, which were 0.06 and 0.13 eV deeper than measured."}}, "run_times": {"this_property": ["Our DFT code, r²SCAN single point (11 atoms, 48 k-points): 8 s on 4 vCPUs (AMD EPYC).", "Our DFT code, HSE06 single point with band energies (11 atoms, 30 k-points, bands at 3 k-points): 62 s on 16 vCPUs (AMD EPYC).", "Our DFT code, r²SCAN single point with band energies (11 atoms, 80 k-points, bands at 4 k-points): 9 s on 4 vCPUs (AMD EPYC).", "Our DFT code, r²SCAN DFPT Γ-point phonons, permittivity and Born charges with their ground state (11 atoms, 48 k-points, further k-points of its own for the field's response): 24 s on 16 vCPUs (AMD EPYC).", "pydefect, finite-size charge corrections, 22 runs: 2 to 4 s each on 4 vCPUs, summing to 56 s.", "Its runs, timed or not, include those on the perfect crystal, and the semilocal search for the defect's structures."]}}